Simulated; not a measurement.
{"material": "amorphous SiO₂/largely crystalline HfO₂ with an oxide layer of 75% Ce and 25% Sc", "family": "dipole layers between amorphous silica and largely crystalline hafnia", "design": {"dopant": "Ce", "codopant": "Sc", "share": 25}, "added_cations_1e14_per_cm2": {"Ce": 5.44, "Sc": 1.81}, "method": "Learned potentials made this structure. NEP89 quenched the two films, and PET-MAD relaxed them, and then, with every mass set to 25 u, melted the middle of the stack at 5000 K, held it at 3200 K for 4.5 ps, cooled it to 1400 K in 9 ps and then to 100 K, and relaxed it. r²SCAN at 500 eV (PAW, Γ point, dipole correction) then relaxed it for up to 12 steps, towards 0.12 eV/Å. Atoms tagged 0 stayed where the potentials put them, and those tagged 2 moved as one body. The undoped stacks' and crystalline oxides' values were calculated beforehand in the DFT code, with the same PAW files. A threshold shift is the vacuum step of a blank, which is the same stack with a layer of HfO₂, less this stack's.", "check_against_measurements": "This method missed its check: for six elements, differences between mean shifts were 0.32 V off, where 0.25 was allowed and predicting no change gives 0.44. That supports a large change's direction, and not its size. The other quantities are unchecked. No measured shift was compared for Ce. Measured with Sc alone, in other stacks: −0.05 V for a whole film of its oxide, with fixed charge taken out (Adachi et al., ECS Transactions 11(4), 157, 2007).", "limits": "There is no silicon channel, gate metal or fixed charge, and the layer was put at the interface by hand. The potentials have no explicit long-range electrostatics. PET-MAD's energies favour large dipoles more than r²SCAN's do, so it probably exaggerates differences between layers. The slab's free faces can set its gap. The melt's height is fixed by an assumed volume for each oxide, which the added thickness mostly repeats.", "note": "This is one small glass. Its step scatters from glass to glass by 0.6 to 1.2 V, depending on the layer, so only the mean of many is a prediction. A state's shares are as the DFT code divides it among the atoms, and another division would give other shares.", "zero_of_the_shifts": "The blank only adds HfO₂ to HfO₂, which should shift nothing, yet its vacuum step lies 0.26 ± 0.05 V from that of the stack with no layer, for an unknown cause. So the zero of these shifts is unsure by about that much, and those from the blank were mostly more negative than the measured ones.", "threshold_shift_of_all_cells_V": {"mean": -0.376, "standard_error": 0.057, "cells": 125, "mean_from_the_stack_with_no_layer": -0.111}, "r2SCAN": {"vacuum_step_hafnia_less_silica_eV": -1.164, "slab_gap_eV": 1.516, "highest_filled_state_shares": {"O": 0.93, "Si": 0.01, "Hf": 0.02, "Ce": 0.05, "Sc": 0.0}, "lowest_empty_state_shares": {"O": 0.02, "Si": 0.0, "Hf": 0.0, "Ce": 0.98, "Sc": 0.0}, "threshold_shift_V": -0.658, "largest_force_left_eV_per_angstrom": 0.64, "dopants": {"Ce": {"effective_coordination_number": 4.36, "oxygen_bond_angstrom": 2.198, "share_of_its_oxygens_on_Si": 0.54, "share_of_its_oxygens_on_Hf": 0.33}, "Sc": {"effective_coordination_number": 5.78, "oxygen_bond_angstrom": 2.125, "share_of_its_oxygens_on_Si": 0.22, "share_of_its_oxygens_on_Hf": 0.22}}, "Si_O_Si_bridges": 39, "oxygens_on_one_Si": 18, "O_O_bonds": 0}, "structure_from_the_learned_potentials": {"cell_angstrom": [10.5, 10.5, 29.0], "elements": "O O Si O O O O O O Si Si Si Si O O Si O Si O O O Si Si O O Si O O Si O O O O Si O Si Si O O Si O O O O O O O O Si O O O Si O O O O Si Si Si Si O Si Si O O O O O Si O O Hf O O Hf O Hf Hf O O O Hf Hf O O Hf O Hf O Hf O O O Hf O Hf O O O O O Hf O O O O O O O O O O O O O O O O Hf O O Hf Hf O O O Hf O O Hf Hf O O O Hf O O Hf Hf O Hf Hf Hf Ce O O Sc Ce O O O Ce Sc O Ce O O O O O Ce O O O O Ce", "tags": "11001001010010001110111011101010100111100110100101100101011000010011101021212121212121112222221211111221222211121111211111121122221122221221212211111111111111111111111", "positions_angstrom": [[3.323, 1.238, 16.331], [4.41, 8.345, 9.798], [0.344, 5.976, 6.097], [9.718, 9.804, 5.286], [4.508, 2.174, 10.31], [4.152, 6.838, 7.784], [7.251, 0.693, 5.17], [9.224, 4.574, 10.517], [0.529, 8.757, 7.404], [6.799, 10.198, 11.335], [0.458, 9.596, 8.776], [3.5, 6.407, 6.357], [5.514, 5.319, 11.831], [6.832, 5.11, 6.647], [0.654, 3.058, 7.829], [5.507, 4.121, 6.516], [6.842, 10.35, 9.696], [9.414, 8.723, 11.038], [7.763, 5.876, 8.92], [6.113, 8.684, 7.79], [1.626, 2.6, 10.16], [5.439, 3.312, 9.622], [8.256, 5.86, 10.46], [4.323, 5.068, 5.9], [0.291, 8.882, 11.892], [1.758, 9.406, 11.355], [1.869, 0.218, 14.488], [5.189, 3.599, 8.024], [0.49, 2.109, 9.138], [5.562, 2.706, 5.644], [7.076, 5.756, 11.571], [8.28, 10.356, 7.373], [8.482, 2.941, 12.289], [6.818, 10.139, 8.056], [4.544, 0.043, 5.254], [3.401, 0.663, 14.845], [9.387, 9.212, 15.91], [5.713, 9.098, 11.836], [9.584, 9.246, 9.538], [5.759, 1.071, 5.807], [3.595, 9.379, 7.404], [4.685, 6.703, 12.015], [7.045, 3.077, 9.959], [9.48, 6.137, 7.027], [4.351, 9.829, 14.782], [8.721, 3.647, 7.377], [3.735, 7.748, 5.395], [1.686, 9.178, 9.749], [0.486, 8.895, 5.77], [9.536, 2.086, 9.905], [9.046, 7.16, 11.003], [1.92, 6.02, 6.575], [4.563, 8.34, 8.208], [8.698, 2.393, 14.751], [1.916, 9.595, 5.326], [4.979, 4.664, 10.443], [0.292, 7.362, 5.201], [4.468, 8.178, 11.398], [8.521, 3.09, 10.682], [8.717, 0.44, 5.902], [3.476, 9.358, 5.776], [0.119, 4.393, 5.618], [10.071, 3.192, 6.613], [1.328, 4.019, 16.7], [9.642, 1.796, 5.9], [0.574, 0.648, 8.4], [3.021, 8.632, 11.961], [1.779, 0.447, 11.796], [3.415, 6.678, 16.371], [8.234, 5.179, 7.514], [8.271, 9.574, 11.786], [5.866, 0.78, 7.403], [6.57, 5.768, 22.303], [8.369, 2.592, 17.905], [4.821, 6.882, 22.012], [6.55, 6.664, 18.435], [6.569, 4.396, 23.775], [4.834, 3.957, 19.689], [1.323, 3.105, 23.403], [6.514, 0.242, 20.161], [3.072, 4.396, 23.774], [6.673, 2.928, 19.832], [8.322, 8.355, 23.399], [3.126, 1.389, 18.299], [1.324, 9.61, 21.817], [8.259, 0.084, 18.325], [8.378, 4.02, 19.649], [10.106, 2.877, 19.759], [3.07, 5.768, 22.301], [3.071, 9.646, 23.775], [10.071, 0.522, 22.299], [10.071, 4.398, 23.776], [3.071, 1.955, 23.83], [6.571, 7.205, 23.828], [1.369, 9.291, 19.727], [1.323, 4.36, 21.82], [10.043, 6.845, 18.331], [2.974, 5.474, 20.084], [1.365, 0.2, 18.3], [8.228, 7.797, 18.282], [9.926, 7.702, 16.353], [8.319, 4.36, 21.82], [8.322, 3.104, 23.403], [6.531, 8.146, 20.032], [10.071, 1.957, 23.827], [3.07, 7.204, 23.826], [4.821, 1.633, 22.013], [10.071, 7.208, 23.827], [9.945, 0.142, 16.407], [2.729, 4.085, 15.946], [6.346, 3.577, 15.721], [8.32, 9.61, 21.815], [3.115, 8.191, 19.955], [10.07, 8.202, 19.88], [3.975, 1.72, 13.708], [10.066, 0.216, 20.143], [8.321, 6.884, 22.012], [6.588, 0.995, 12.249], [6.623, 5.431, 20.107], [6.565, 1.395, 18.34], [3.145, 0.237, 20.147], [6.456, 0.799, 16.293], [10.03, 1.2, 18.325], [6.571, 0.519, 22.303], [2.967, 2.933, 19.767], [10.093, 5.48, 20.065], [10.07, 9.648, 23.769], [1.322, 8.355, 23.399], [4.821, 9.606, 21.818], [1.323, 1.636, 22.012], [8.261, 9.24, 19.783], [1.286, 4.057, 19.708], [4.822, 4.358, 21.818], [6.572, 1.955, 23.829], [6.572, 9.646, 23.774], [4.822, 8.352, 23.402], [8.278, 5.088, 14.581], [8.321, 1.636, 22.012], [3.071, 0.519, 22.304], [3.124, 6.771, 18.397], [1.321, 6.885, 22.011], [4.835, 9.301, 19.784], [10.07, 5.77, 22.304], [4.822, 3.104, 23.401], [2.918, 2.335, 11.809], [0.85, 2.608, 13.219], [4.886, 7.931, 18.178], [9.84, 3.908, 13.688], [4.681, 5.208, 15.772], [4.803, 5.297, 18.196], [1.257, 2.72, 17.764], [4.858, 2.56, 18.199], [5.75, 9.337, 16.236], [8.321, 3.888, 16.284], [10.383, 5.855, 13.34], [6.628, 2.378, 13.935], [1.244, 5.22, 17.92], [5.354, 4.353, 13.111], [9.85, 9.188, 14.306], [1.366, 7.788, 18.248], [10.458, 4.098, 15.846], [8.996, 6.958, 14.142], [4.861, 0.008, 18.168], [6.25, 6.6, 16.353], [8.379, 5.248, 17.987], [7.791, 8.92, 15.644], [0.048, 0.73, 13.813]]}, "structure_after_r2SCAN": {"cell_angstrom": [10.5, 10.5, 29.0], "elements": "O O Si O O O O O O Si Si Si Si O O Si O Si O O O Si Si O O Si O O Si O O O O Si O Si Si O O Si O O O O O O O O Si O O O Si O O O O Si Si Si Si O Si Si O O O O O Si O O Hf O O Hf O Hf Hf O O O Hf Hf O O Hf O Hf O Hf O O O Hf O Hf O O O O O Hf O O O O O O O O O O O O O O O O Hf O O Hf Hf O O O Hf O O Hf Hf O O O Hf O O Hf Hf O Hf Hf Hf Ce O O Sc Ce O O O Ce Sc O Ce O O O O O Ce O O O O Ce", "tags": "11001001010010001110111011101010100111100110100101100101011000010011101021212121212121112222221211111221222211121111211111121122221122221221212211111111111111111111111", "positions_angstrom": [[3.317, 1.142, 16.053], [4.371, 8.412, 9.778], [0.344, 5.976, 6.097], [9.718, 9.804, 5.286], [4.413, 2.025, 10.214], [4.152, 6.838, 7.784], [7.251, 0.693, 5.17], [9.035, 4.463, 10.781], [0.529, 8.757, 7.404], [6.849, 10.075, 11.317], [0.458, 9.596, 8.776], [3.5, 6.407, 6.357], [5.259, 5.294, 11.758], [6.832, 5.11, 6.647], [0.654, 3.058, 7.829], [5.507, 4.121, 6.516], [6.866, 10.313, 9.692], [9.418, 8.575, 10.996], [7.794, 5.796, 8.952], [6.113, 8.684, 7.79], [1.486, 2.629, 10.197], [5.332, 3.214, 9.608], [8.104, 5.759, 10.527], [4.323, 5.068, 5.9], [0.344, 8.497, 11.794], [1.688, 9.359, 11.333], [1.865, 0.007, 14.274], [5.189, 3.599, 8.024], [0.434, 2.104, 9.108], [5.562, 2.706, 5.644], [6.795, 5.726, 11.45], [8.28, 10.356, 7.373], [8.658, 2.458, 12.176], [6.818, 10.139, 8.056], [4.544, 0.043, 5.254], [3.377, 0.456, 14.619], [9.378, 9.199, 15.675], [5.83, 8.883, 11.78], [9.601, 9.128, 9.517], [5.759, 1.071, 5.807], [3.595, 9.379, 7.404], [4.419, 6.681, 11.877], [6.926, 3.006, 10.027], [9.48, 6.137, 7.027], [4.391, 9.669, 14.574], [8.721, 3.647, 7.377], [3.735, 7.748, 5.395], [1.693, 9.165, 9.725], [0.486, 8.895, 5.77], [9.412, 2.092, 9.675], [8.929, 7.044, 11.09], [1.92, 6.02, 6.575], [4.563, 8.34, 8.208], [8.85, 2.384, 14.644], [1.916, 9.595, 5.326], [4.739, 4.512, 10.432], [0.292, 7.362, 5.201], [4.437, 8.202, 11.361], [8.434, 2.914, 10.657], [8.717, 0.44, 5.902], [3.476, 9.358, 5.776], [0.119, 4.393, 5.618], [10.071, 3.192, 6.613], [1.403, 3.971, 16.442], [9.642, 1.796, 5.9], [0.574, 0.648, 8.4], [3.08, 8.861, 11.956], [1.398, 0.387, 11.693], [3.489, 6.644, 16.077], [8.234, 5.179, 7.514], [8.354, 9.524, 11.734], [5.866, 0.78, 7.403], [6.632, 5.614, 21.994], [8.443, 2.556, 17.595], [4.883, 6.727, 21.703], [6.629, 6.553, 18.203], [6.63, 4.241, 23.466], [4.882, 3.843, 19.378], [1.384, 2.95, 23.094], [6.575, 0.12, 19.832], [3.134, 4.241, 23.465], [6.724, 2.797, 19.501], [8.383, 8.2, 23.09], [3.188, 1.27, 18.012], [1.385, 9.455, 21.507], [8.308, 0.012, 17.994], [8.43, 3.895, 19.349], [10.161, 2.766, 19.497], [3.131, 5.614, 21.991], [3.132, 9.491, 23.466], [10.133, 0.367, 21.99], [10.132, 4.243, 23.466], [3.133, 1.8, 23.52], [6.633, 7.05, 23.519], [1.426, 9.19, 19.42], [1.384, 4.205, 21.51], [10.098, 6.758, 18.104], [3.053, 5.334, 19.787], [1.41, 0.123, 18.015], [8.287, 7.734, 17.978], [10.015, 7.72, 16.098], [8.381, 4.205, 21.511], [8.383, 2.95, 23.093], [6.597, 8.019, 19.736], [10.133, 1.802, 23.518], [3.132, 7.05, 23.516], [4.883, 1.479, 21.703], [10.133, 7.053, 23.518], [9.994, 0.121, 16.133], [2.822, 3.954, 15.713], [6.51, 3.66, 15.502], [8.381, 9.455, 21.506], [3.17, 8.071, 19.651], [10.12, 8.098, 19.613], [3.973, 1.525, 13.5], [10.104, 0.097, 19.828], [8.382, 6.73, 21.702], [6.533, 0.819, 12.254], [6.687, 5.285, 19.817], [6.622, 1.308, 17.99], [3.225, 0.101, 19.819], [6.483, 0.862, 15.896], [10.083, 1.145, 18.038], [6.632, 0.364, 21.993], [3.017, 2.799, 19.46], [10.159, 5.37, 19.759], [10.132, 9.493, 23.459], [1.384, 8.2, 23.09], [4.882, 9.452, 21.509], [1.384, 1.482, 21.703], [8.31, 9.17, 19.469], [1.348, 3.94, 19.411], [4.884, 4.203, 21.508], [6.633, 1.8, 23.519], [6.633, 9.491, 23.465], [4.883, 8.198, 23.092], [8.605, 5.2, 14.197], [8.382, 1.481, 21.702], [3.132, 0.364, 21.994], [3.165, 6.653, 18.119], [1.382, 6.73, 21.701], [4.901, 9.203, 19.467], [10.132, 5.615, 21.994], [4.884, 2.949, 23.092], [2.854, 2.271, 11.756], [1.043, 2.568, 13.176], [4.943, 7.804, 17.926], [9.902, 3.788, 13.337], [4.704, 5.088, 15.491], [4.884, 5.209, 17.908], [1.265, 2.652, 17.461], [4.902, 2.457, 17.882], [5.746, 8.902, 15.972], [8.478, 3.946, 15.973], [10.986, 5.522, 12.976], [6.624, 2.005, 14.084], [1.365, 5.16, 17.655], [5.045, 4.424, 13.085], [9.877, 9.198, 14.086], [1.412, 7.703, 17.961], [10.58, 4.182, 15.556], [9.866, 6.861, 13.828], [4.969, -0.12, 17.803], [6.289, 6.669, 16.09], [8.43, 5.206, 17.725], [7.793, 9.004, 15.445], [0.04, 0.756, 13.719]]}, "run_times": ["melt and quench of 2 cells with the learned potential PET-MAD, 64 runs (167 atoms): 2,553 to 7,236 s each on 4 vCPUs (AMD EPYC, Intel Xeon).", "r²SCAN relaxation, 128 runs (167 atoms): 514 to 8,829 s each on 16 vCPUs (AMD EPYC, Intel Xeon).", "HSE06 single point, 4 runs (167 atoms): 463 to 1,348 s each on 16 vCPUs (AMD EPYC, Intel Xeon)."]}